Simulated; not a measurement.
{"formula": "YSc3O", "space_group": "P2_1/c", "property": "surface energy and work function", "of": {"face": "(1 0 -1)", "termination": "YSc2O, with Sc at 0.14 Å beneath it as cut"}, "method": {"name": "r²SCAN on a slab", "program": "dft", "known_error": "In our r²SCAN tests on four faces of Fe and Ni, work functions were 0.25 to 1.0 eV too low, and Fe's mean surface energy matched measurement; other magnets' are untested."}, "notes": ["The slab was started in the crystal's magnetic order, and no other was tried at the face.", "The surface stress is rough: in our test on one face of a metal, it went from 0.8 to 1.9 N/m with the mesh and the thickness.", "The cut breaks 19.3 Sc–Sc (2.96 to 3.35 Å), 16.1 Y–Sc (3.32 to 3.46 Å), 6.4 Sc–O (2.23 to 2.27 Å) and 1.6 Y–Y (3.41 Å) bonds per nm², for the two new faces together.", "The slab is bare and stoichiometric. A learned potential (PET-OMat) chose its cut and starting positions, from which r²SCAN relaxed it. A reconstruction may have been missed, and no other thickness was tried."], "caution": "The crystal's structure or ground state is in some doubt; see the notes after the results.", "values": {"surface_energy_J_per_m2": 1.19, "work_function_eV": 3.0, "tensile_surface_stress_averaged_over_directions_N_per_m": 1.6, "outer_atoms_move_out_from_slab_middle_A": {"Sc": {"least": -0.15, "greatest": 0.0}, "O": -0.36, "Y": 0.2}}, "structure": {"cell": {"a": 8.691, "b": 5.747, "c": 8.462, "beta": 101.63}, "sites": [["Y", "4e", 0.0639, 0.1052, 0.1906], ["Sc", "4e", 0.2096, 0.5913, 0.0672], ["Sc", "4e", 0.3348, 0.0726, 0.9446], ["Sc", "4e", 0.4458, 0.5846, 0.8158], ["O", "4e", 0.4395, 0.7435, 0.0596]], "relaxed_in": "r²SCAN", "starting_structure": "a calculated one from the Alexandria database", "slab": {"atoms": 80, "thickness_A": 13.3, "surface_cell": {"a": 5.75, "b": 21.68, "gamma": 90.0}}}, "ground_state": {"method": "r²SCAN", "program": "dft", "energy_above_hull_meV_per_atom": 79, "magnetic_order": "antiferromagnetic"}, "notes_on_the_results": {"notes": ["Another cut of this face gives 1.18 J/m².", "The remaining notes are on the crystal's structure and ground state.", "DFT often gives a metal weak moments that the real one lacks, so this one's may not be real."]}, "run_times": {"this_property": ["The learned potential PET-OMat, first guess at the structure, which DFT may not use (40 atoms): 10 s on 4 vCPUs (AMD EPYC).", "The learned potential PET-OMat, screening and relaxations of candidate slabs, 5 runs: from 42 s (at most 96 atoms, 1 face) to 2.4 min (at most 140 atoms, 6 faces) on 16 vCPUs, summing to 7.6 min.", "r²SCAN relaxation in a fixed cell, 5 runs (spin-polarised, cell with vacuum): from 4.3 min (40 atoms, 35 k-points, 5 steps) to 15 min (80 atoms, 21 k-points, 7 steps) on 16 vCPUs (AMD EPYC), summing to 52 min.", "r²SCAN single point, 6 runs (spin-polarised): from 4.2 min (40 atoms, 280 k-points) to 21 min (80 atoms, 40 k-points, cell with vacuum) on 16 vCPUs, summing to 54 min.", "r²SCAN single point (40 atoms, 300 k-points, spin-polarised): 11 s on one H100 GPU.", "r²SCAN single point (80 atoms, 40 k-points, spin-polarised, cell with vacuum): 10 min on 32 vCPUs (AMD EPYC).", "Together these used 36 vCPU-hours and 11 s of an H100.", "These runs were for 5 cuts of its faces together."]}}